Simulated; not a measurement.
{"formula": "AgCo2F6", "space_group": "P-1", "property": "effective masses", "method": {"name": "r²SCAN+U without spin–orbit coupling or phonons, as the bare bands' conductivity masses, averaged over each edge's carriers at 300 K", "program": "The DFT code and BoltzTraP2 26.3.1"}, "notes": ["A carrier's mass is the harmonic mean over directions.", "The distance to the next band is the least at one k-point, among the states within 0.1 eV of the edge.", "The moments are held in their order, which a real crystal may have lost at 300 K. Another order, even of nearly the same energy, can halve or double a heavy mass.", "These masses can depend strongly on the U, and with the same U two codes differed by a quarter in one of our tests. Real carriers in such a crystal may hop as small polarons, which are left out.", "The remaining notes are on the crystal's structure and ground state.", "r²SCAN+U can choose the wrong magnetic order, or give one to a crystal that really has none."], "caution": "Some of these results are doubtful; see the notes after them.", "values": {"electron_mass_mₑ": 4.3, "electron_masses_by_direction_mₑ": {"at 10° from [11−1]": 2.0, "at 18° from [101]": 8.2, "at 15° from [1−1−1]": 15}, "electron_density_of_states_mass_mₑ": 6.9, "effective_density_of_conduction_states_at_300_K_per_cm3": 4.5e+20, "distance_to_the_next_conduction_band_of_its_spin_eV": 3.37, "hole_mass_mₑ": 7.1, "hole_masses_by_direction_mₑ": {"at 2° from [1−10]": 3.5, "at 9° from [110]": 8.6, "at 7° from the normal to the ab plane": 46}, "hole_density_of_states_mass_mₑ": 12, "effective_density_of_valence_states_at_300_K_per_cm3": 1.1e+21, "distance_to_the_next_valence_band_of_its_spin_eV": 0.0}, "structure": {"cell": {"a": 4.713, "b": 5.225, "c": 5.282, "alpha": 117.65, "beta": 92.86, "gamma": 90.95}, "sites": [["Ag", "1a", 0, 0, 0], ["Co", "2i", 0.4985, 0.6647, 0.3298], ["F", "2i", 0.2708, 0.9916, 0.3416], ["F", "2i", 0.275, 0.3387, 0.9862], ["F", "2i", 0.2795, 0.6357, 0.6308]], "relaxed_in": "r²SCAN+U (U = 2.3 eV on Co)", "starting_structure": "a calculated one from the Alexandria database"}, "ground_state": {"method": "r²SCAN+U", "program": "dft", "energy_above_hull_meV_per_atom": 38, "magnetic_order": "antiferromagnetic"}, "notes_on_the_results": {"notes": ["The gap of these bands, 0.20 eV, is well under HSE06's, 0.77, but HSE06 can overstate the gaps of such compounds, so either may be the nearer.", "The real crystal may be a metal, without these band edges.", "The magnetic cell is twice as large as the crystal's primitive cell. That folds the bands, so the next band can be the same one, brought from another wavevector.", "The remaining notes are on the crystal's structure and ground state.", "The crystal's relaxation began in space group P-31m with 9 atoms in the primitive cell, and didn't keep that symmetry.", "The crystal has moments on Ag, which has no U, and in our tests on such compounds so narrow a gap in r²SCAN+U was typically a seventh of HSE06's."], "on_the_method": {"known_error": "We have no test on magnets or on bands as narrow as its electrons' and holes', whose masses depend strongly on the functional and the U, and whose real carriers often hop as small polarons."}}, "run_times": {"this_property": ["r²SCAN+U single point with band energies, 6 runs (18 atoms, 384 k-points, spin-polarised): from 35 s (bands at 2 k-points) to 78 s (bands at 320 k-points) on 16 vCPUs (AMD EPYC), summing to 5.9 min.", "BoltzTraP2, band interpolation and Boltzmann transport (18 atoms, 12 bands, 567 irreducible k-points): 22 s on 4 vCPUs (AMD EPYC).", "Together these used 96 vCPU-minutes."]}}